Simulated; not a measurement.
{"film": "amorphous Ga₂O₃", "defect": "two H in an oxygen vacancy", "method": "Plane-wave PAW DFT in VASP 6.6.1, with the potentials In_d, Ga_d_GW, Zn, O and H, at 450 eV, in a periodic amorphous cell of about 72 metal atoms, made self-consistent at the one k-point (¼, ¼, ¼). Each run begins with a rough one in PBEsol, which in a charged cell gives a BRMIX warning, as it starts from neutral atoms. Every run is a single point at a structure that r²SCAN relaxed in our DFT code, in a cell that a learned potential had quenched. A defect's structure is a minimum from a search about one site. It needn't be the lowest there, nor its charge the stable one. The cell has one defect for about 100 O, and a uniform background cancels any charge. Its O are matched to the perfect film's by the least movement, which also names any vacant site, and a distance from the defect is from the nearest of that site and its H. r²SCAN and LAK are meta-GGAs, and HSE06 is a screened hybrid. A shift is a core electron's binding energy, as XPS sees it, less its element's mean in the perfect cell. An initial-state shift has no hole, and is that of the depth of r²SCAN's 1s level, for the metals too. A shift with the hole comes from the cost in total energy of taking an electron from one atom's O 1s, In 3d, Ga 2p or Zn 2p shell and out of the cell, while the valence electrons relax, without spin, and the atoms and the other core electrons are held. That cost less the 1s level's depth is set against its mean over eight O, or two atoms of that metal, drawn at random from the perfect cell, and the difference is added to the initial-state shift. A defect's cell is aligned with the perfect one on the levels of the half of the atoms that lie furthest from the defect. The atoms described are any hydroxyl's O, the nearest metal to any H on metal and, where electrons are trapped, the nearby metal or pair of metals whose spheres gain most s electrons in r²SCAN. Beside an H, those must also match the metals that hold the electrons in our DFT code. If that leaves no O or no metal, the most changed one is added, which is that within 4 Å whose 1s level the defect moves most, up or down. In, Ga and Zn count as bonded to O within 2.65, 2.35 and 2.5 Å, and to H within 2.45, 2.2 and 2.25, and H to O within 1.3.", "film's_making": "The film is modelled by 8 cubic, periodic and stoichiometric cells of 180 atoms, with no surface and no hydrogen of their own. A learned potential cooled each from a melt, at 10 K/ps from 1,900 to 700 K, at no pressure. r²SCAN relaxed the cells to zero pressure, though a cube keeps a shear stress of about 1 GPa, and aged them: it put a vacancy (neutral, and +2) or a proton at each O, or a hydride beside each metal atom, relaxed, undid that and relaxed again, and kept any form that was over 0.04 eV lower with no O–O or metal–metal bond. A wider search can still find lower ones. A sputtered or ALD film isn't made so, and its structure may differ.", "known_errors": "An initial-state shift can have the wrong sign beside a defect: in our first 450 or so defects, r²SCAN's hole added 0.4 to 1.0 eV at a hydroxyl, and took 0.3 to 1.0 eV from a metal with trapped electrons, 0.2 ± 0.1 from a hydride's metal and 0.1 ± 0.2 from an O beside a vacancy. Beside a charged defect that was alone, with no free carriers, the shifts would be roughly 0.2 eV higher for each positive charge and lower for each negative one, which can be 100% of them, and that isn't added. The few drawn atoms leave the zero of the shifts with a hole unsure by about 0.04 eV, or 8% of a shift of 0.5 eV. In five defects' cells, a cutoff of 600 eV or four k-points moved r²SCAN's shifts by at most 0.01 eV, or 2% of their mean size. Between gases, such shifts were within about 5% of those of PySCF with all electrons, though each metal had only two or three gases. No larger cell was tried, and no second code has repeated a film.", "lab_check": "Against hydroxyls' measured O 1s shifts in eight crystalline hydroxides and oxyhydroxides, r²SCAN's were 14% (0.16 eV) off on average, mostly too small, which passes our bar of 25%. LAK's and HSE06's were 12% off. In amorphous InGaZnO₄, ZnGa₂O₄ and ZnAl₂O₄, seven separations of O 1s from a metal's line, less the same in that metal's own oxide, were 92% (0.23 eV) off in r²SCAN, which misses that bar, though the sources themselves scatter by 0.1 to 0.3 eV. The shifts of metal–metal bonds in GaSe and InSe had the right sign and were 33% too small, but are too few for a test. No shift at a vacancy or a hydride was checked.", "series": "XPS shifts: pairs of H in oxygen vacancies in amorphous Ga₂O₃", "cell": {"name": "cell 5, site 136", "atoms_with_no_defect": "Ga72 O108", "side_Å": 12.87, "film's_density_g/cm³": 5.26}, "charge": "0", "hydrogen_is": "two H on metals", "metals_about_the_vacant_site_in_the_perfect_film": "Ga3", "atoms_within_4_Å_of_the_defect_or_described_below,_by_their_numbers_in_this_cell,_xyz_in_Å": "the vacant site: 0.08 0.24 -0.07; H 179: 0.00 0.00 0.00; H 180: 0.72 0.68 2.59; Ga 15: 1.33 -0.03 3.83; Ga 36: 1.33 -0.85 -0.28; Ga 58: -1.80 -0.69 -0.46; O 103: 1.67 2.51 1.56; Ga 33: 2.94 1.19 1.82; O 156: -2.39 0.40 0.99; O 150: -0.85 -1.80 -1.73; O 161: 3.20 0.31 3.45; O 177: 0.62 -1.71 3.80; O 170: -0.87 2.80 0.06; O 172: 0.98 -2.63 0.07; O 100: 2.09 -0.56 -1.96; Ga 60: 0.94 3.01 -0.09; O 74: -0.03 1.92 -2.44; O 144: 2.86 -0.28 0.63; O 155: 1.07 0.63 5.51; O 149: -1.53 2.79 2.82; O 134: -2.02 -0.33 3.74; O 104: -2.39 -2.00 0.73; Ga 45: -2.15 2.15 1.26; O 84: -2.61 0.15 -1.92; O 122: 2.35 2.57 -1.21; Ga 16: -1.38 0.94 -3.13; Ga 26: 2.94 1.06 -2.09; Ga 35: -1.06 -1.79 4.56; Ga 46: 0.30 2.30 5.85; Ga 55: 0.01 -3.42 -1.36; Ga 12: -2.89 -1.00 2.28; O 73: 3.54 3.23 3.26", "atoms": [{"line": "O 1s of atom 74", "is": "the most changed O within 4 Å", "neighbours_(and_how_many_O_each_metal_has)": "Ga at 1.80 Å (4 O), Ga at 1.83 Å (4 O)", "from_the_defect_Å": 2.9, "in_the_perfect_film": "Ga at 1.83 Å (4 O), Ga at 1.87 Å (4 O), Ga at 2.16 Å (5 O)", "moved_from_there_Å": 0.07, "initial-state_shift_in_r²SCAN_eV": -0.8, "of_which_the_change_from_the_perfect_film_eV": -0.67, "shift_with_the_hole_eV": {"r²SCAN": -0.9, "LAK": -0.88, "HSE06": -0.91}}, {"line": "Ga 2p of atom 36", "is": "the nearest metal to an H on metal", "neighbours": "O at 1.85, 1.87 and 1.87 Å; H at 1.60 Å; nearest metal Ga at 3.08 Å", "from_the_defect_Å": 1.6, "in_the_perfect_film": "O at 1.83, 1.84, 1.86 and 1.88 Å; nearest metal Ga at 3.00 Å", "moved_from_there_Å": 0.14, "initial-state_shift_in_r²SCAN_eV": 0.6, "of_which_the_change_from_the_perfect_film_eV": 0.34, "shift_with_the_hole_eV": {"r²SCAN": 0.45, "LAK": 0.44, "HSE06": 0.43}}, {"line": "Ga 2p of atom 15", "is": "the nearest metal to an H on metal", "neighbours": "O at 1.82, 1.83 and 1.94 Å; H at 1.55 Å; nearest metal Ga at 2.84 Å", "from_the_defect_Å": 1.55, "in_the_perfect_film": "O at 1.76, 1.82, 1.86 and 2.14 Å; nearest metal Ga at 2.94 Å", "moved_from_there_Å": 0.71, "initial-state_shift_in_r²SCAN_eV": -0.7, "of_which_the_change_from_the_perfect_film_eV": -0.73, "shift_with_the_hole_eV": {"r²SCAN": -0.8, "LAK": -0.84, "HSE06": -0.85}}], "other_atoms_within_4_Å": {"columns": "the atom (and its neighbours), its distance from the defect in Å, its initial-state shift in r²SCAN, and the change in that from the perfect film, in eV", "rows": ["Ga 58 (4 O and 1 H, was 5 O) 1.98 0.59 0.55", "O 103 (Ga3) 2.30 -0.22 -0.08", "Ga 33 (4 O) 2.40 0.28 -0.13", "O 156 (Ga3) 2.62 0.18 0.39", "O 150 (Ga3) 2.64 0.05 0.28", "O 161 (Ga3) 2.66 -0.04 -0.59", "O 177 (Ga3, was Ga2) 2.69 -0.95 0.14", "O 170 (Ga3) 2.73 0.27 0.35", "O 172 (Ga3) 2.81 0.46 -0.03", "O 100 (Ga3) 2.87 0.42 0.07", "Ga 60 (4 O, was 5 O) 2.89 0.65 0.39", "O 144 (Ga3) 2.92 0.41 0.04", "O 155 (Ga3) 2.94 -0.79 -0.40", "O 149 (Ga3) 3.09 -0.06 0.05", "O 134 (Ga3) 3.14 -0.51 0.22", "O 104 (Ga3) 3.20 0.24 0.23", "Ga 45 (4 O) 3.22 0.07 0.30", "O 84 (Ga3) 3.24 0.42 0.15", "O 122 (Ga3) 3.44 0.53 0.13", "Ga 16 (4 O) 3.45 -0.16 -0.18", "Ga 26 (4 O) 3.59 0.42 0.04", "Ga 35 (5 O) 3.62 -0.64 0.04", "Ga 46 (4 O) 3.66 -0.78 -0.18", "Ga 55 (4 O) 3.68 0.30 0.16", "Ga 12 (5 O, was 4 O) 3.81 0.32 0.25", "O 73 (Ga3) 3.86 0.21 -0.27"]}, "initial-state_shifts_in_r²SCAN_of_the_cell's_107_O": {"mean_change_from_the_perfect_film_of_the_17_within_4_Å_eV": 0.0, "greatest_eV": {"here": 0.75, "at_the_same_sites_in_the_perfect_film": 1.3}, "number_over_+0.8_eV": {"here": 0, "at_the_same_sites_in_the_perfect_film": 1}}, "mean_seconds_for_one_hole_on_16_vCPUs,_with_the_last_two_starting_from_r²SCAN's_orbitals": {"the start in PBEsol": 300, "r²SCAN": 405, "LAK": 396, "HSE06": 2555}, "run_times": ["r²SCAN ground state, with core levels and field gradients, in VASP, 2 runs (180 to 181 atoms): 764 to 877 s each on 16 vCPUs (AMD EPYC).", "single points with a core hole in r²SCAN, then LAK, then HSE06, in VASP, 3 runs (181 atoms): 2,541 to 4,602 s each on 16 vCPUs (AMD EPYC, Intel Xeon).", "LAK ground state, with core levels and field gradients, in VASP (181 atoms): 612 s on 16 vCPUs (Intel Xeon).", "HSE06 ground state, with core levels and field gradients, in VASP (181 atoms): 4,592 s on 16 vCPUs (AMD EPYC)."]}